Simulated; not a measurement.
{"series": "Core levels after adsorption of the dimethylaminosilanes on bare Si(100), with buckled dimers (p(2×2))", "what_changes": "the number of amino groups", "about": "These values are gathered from the members' own records, and the series may have further members that aren't given here. A pair of members is compared in the methods that have both. The methods disagree on it if two put it in opposite orders, each by more than any stated margin, and it's otherwise too close to tell if one is within that margin. Signs are counted likewise. A percentage is null where the mean size is within the margin. Agreement between methods doesn't show that they're right.", "quantities": [{"quantity": "Si 2p3/2 binding energy from the clean face's vacuum level, in eV", "methods_and_checks": ["Plane-wave PAW DFT in VASP 6.6.1, as the difference of total energies with and without a core hole, corrected on a surface for the hole's periodic images. Each functional takes the same structure, which r²SCAN+rVV10 in our DFT code relaxed, mostly from a learned potential's proposal. Each element's binding energies are tied to one measured line, so the functionals' agreement on their size shows little, and it's their changes between members that test them. The runs have a frozen core, and on our test molecules r²SCAN's 2p shifts of Al, Si, P and S were on average 6 to 7% larger than all-electron PySCF's, by up to 0.6 eV, and some metals' were off by as large a share or more. A small shift whose initial- and final-state parts nearly cancel can be off by a larger one. A member with unlike atoms of an element gives the sort that its note names. Unless the quantity names an element, that atom can be of another element from one member to the next, as the one that binds comes first. Outside metals each face has its own zero, its vacuum level, so a change of binding energy between faces includes that of their potentials, and spectra wouldn't show it as it stands. Members can differ in their site and coverage, and their own records have the known errors."], "members": [{"member": "SiH3(NMe2)", "note": "2p3/2 of Si in SiH3(NMe2), bonded to 3 H and N; its sort is unchecked against measurements", "r²SCAN": 106.25, "HSE06": 106.32, "PBEsol": 106.1}, {"member": "SiH2(NMe2)2", "note": "2p3/2 of Si in SiH2(NMe2)2, bonded to 2 H and 2 N, and to Si of the surface; its own record has a doubt; its sort is unchecked against measurements", "r²SCAN": 105.59, "HSE06": 105.68, "PBEsol": 105.5}, {"member": "SiH(NMe2)3", "note": "2p3/2 of Si in SiH(NMe2)3, bonded to H and 3 N; its sort is unchecked against measurements", "r²SCAN": 108.05, "HSE06": 108.12, "PBEsol": 107.79}], "agreement": {"margin": 0.1, "all methods": {"on_each_member's_sign": {"agree": 3, "disagree": 0}, "on_each_pair's_order": {"agree": 3, "disagree": 0}}, "HSE06 against r²SCAN": {"on_each_member's_sign": {"agree": 3, "disagree": 0}, "on_each_pair's_order": {"agree": 3, "disagree": 0}, "mean_difference": 0.0767, "mean_absolute_difference_as_percent_of_the_mean_size": 0.1, "mean_absolute_difference_in_changes_between_members_as_percent_of_their_mean_size": 0.8}, "PBEsol against r²SCAN": {"on_each_member's_sign": {"agree": 3, "disagree": 0}, "on_each_pair's_order": {"agree": 3, "disagree": 0}, "mean_difference": -0.167, "mean_absolute_difference_as_percent_of_the_mean_size": 0.2, "mean_absolute_difference_in_changes_between_members_as_percent_of_their_mean_size": 6.9}}}, {"quantity": "shift of the named atom's line from the free molecule's, in eV", "methods_and_checks": ["Plane-wave PAW DFT in VASP 6.6.1, as the difference of total energies with and without a core hole, corrected on a surface for the hole's periodic images. Each functional takes the same structure, which r²SCAN+rVV10 in our DFT code relaxed, mostly from a learned potential's proposal. Each element's binding energies are tied to one measured line, so the functionals' agreement on their size shows little, and it's their changes between members that test them. The runs have a frozen core, and on our test molecules r²SCAN's 2p shifts of Al, Si, P and S were on average 6 to 7% larger than all-electron PySCF's, by up to 0.6 eV, and some metals' were off by as large a share or more. A small shift whose initial- and final-state parts nearly cancel can be off by a larger one. A member with unlike atoms of an element gives the sort that its note names. Unless the quantity names an element, that atom can be of another element from one member to the next, as the one that binds comes first. Outside metals each face has its own zero, its vacuum level, so a change of binding energy between faces includes that of their potentials, and spectra wouldn't show it as it stands. Members can differ in their site and coverage, and their own records have the known errors."], "members": [{"member": "SiH3(NMe2)", "note": "2p3/2 of Si in SiH3(NMe2), bonded to 3 H and N; counted from free SiH3(NMe2)'s Si bonded to 3 H and N; its sort is unchecked against measurements", "r²SCAN": -0.46, "HSE06": -0.4, "PBEsol": -0.58}, {"member": "SiH2(NMe2)2", "note": "2p3/2 of Si in SiH2(NMe2)2, bonded to 2 H and 2 N, and to Si of the surface; counted from free SiH2(NMe2)2's Si bonded to 2 H and 2 N; its own record has a doubt; its sort is unchecked against measurements", "r²SCAN": -0.75, "HSE06": -0.7, "PBEsol": -0.78}, {"member": "SiH(NMe2)3", "note": "2p3/2 of Si in SiH(NMe2)3, bonded to H and 3 N; counted from free SiH(NMe2)3's Si bonded to H and 3 N; its sort is unchecked against measurements", "r²SCAN": 1.89, "HSE06": 1.92, "PBEsol": 1.7}], "agreement": {"margin": 0.1, "all methods": {"on_each_member's_sign": {"agree": 3, "disagree": 0}, "on_each_pair's_order": {"agree": 3, "disagree": 0}}, "HSE06 against r²SCAN": {"on_each_member's_sign": {"agree": 3, "disagree": 0}, "on_each_pair's_order": {"agree": 3, "disagree": 0}, "mean_difference": 0.0467, "mean_absolute_difference_as_percent_of_the_mean_size": 4.5, "mean_absolute_difference_in_changes_between_members_as_percent_of_their_mean_size": 1.1}, "PBEsol against r²SCAN": {"on_each_member's_sign": {"agree": 3, "disagree": 0}, "on_each_pair's_order": {"agree": 3, "disagree": 0}, "mean_difference": -0.113, "mean_absolute_difference_as_percent_of_the_mean_size": 11.0, "mean_absolute_difference_in_changes_between_members_as_percent_of_their_mean_size": 6.1}}}, {"quantity": "N 1s binding energy from the clean face's vacuum level, in eV", "methods_and_checks": ["Plane-wave PAW DFT in VASP 6.6.1, as the difference of total energies with and without a core hole, corrected on a surface for the hole's periodic images. Each functional takes the same structure, which r²SCAN+rVV10 in our DFT code relaxed, mostly from a learned potential's proposal. Each element's binding energies are tied to one measured line, so the functionals' agreement on their size shows little, and it's their changes between members that test them. The runs have a frozen core, and on our test molecules r²SCAN's 2p shifts of Al, Si, P and S were on average 6 to 7% larger than all-electron PySCF's, by up to 0.6 eV, and some metals' were off by as large a share or more. A small shift whose initial- and final-state parts nearly cancel can be off by a larger one. A member with unlike atoms of an element gives the sort that its note names. Unless the quantity names an element, that atom can be of another element from one member to the next, as the one that binds comes first. Outside metals each face has its own zero, its vacuum level, so a change of binding energy between faces includes that of their potentials, and spectra wouldn't show it as it stands. Members can differ in their site and coverage, and their own records have the known errors."], "members": [{"member": "SiH3(NMe2)", "note": "1s of N in SiH3(NMe2), bonded to 2 C and Si, and to Si of the surface; its sort is unchecked against measurements", "r²SCAN": 405.13, "HSE06": 405.17, "PBEsol": 405.17}, {"member": "SiH2(NMe2)2", "note": "1s of N in SiH2(NMe2)2, bonded to 2 C and Si, and to Si of the surface; its own record has a doubt; its sort is unchecked against measurements", "r²SCAN": 404.38, "HSE06": 404.39, "PBEsol": 404.43}, {"member": "SiH(NMe2)3", "note": "1s of N in SiH(NMe2)3, bonded to 2 C and Si, and to Si of the surface; its sort is unchecked against measurements", "r²SCAN": 405.94, "HSE06": 406.0, "PBEsol": 405.9}], "agreement": {"margin": 0.1, "all methods": {"on_each_member's_sign": {"agree": 3, "disagree": 0}, "on_each_pair's_order": {"agree": 3, "disagree": 0}}, "HSE06 against r²SCAN": {"on_each_member's_sign": {"agree": 3, "disagree": 0}, "on_each_pair's_order": {"agree": 3, "disagree": 0}, "mean_difference": 0.0367, "mean_absolute_difference_as_percent_of_the_mean_size": 0.0, "mean_absolute_difference_in_changes_between_members_as_percent_of_their_mean_size": 3.2}, "PBEsol against r²SCAN": {"on_each_member's_sign": {"agree": 3, "disagree": 0}, "on_each_pair's_order": {"agree": 3, "disagree": 0}, "mean_difference": 0.0167, "mean_absolute_difference_as_percent_of_the_mean_size": 0.0, "mean_absolute_difference_in_changes_between_members_as_percent_of_their_mean_size": 5.8}}}, {"quantity": "C 1s binding energy from the clean face's vacuum level, in eV", "methods_and_checks": ["Plane-wave PAW DFT in VASP 6.6.1, as the difference of total energies with and without a core hole, corrected on a surface for the hole's periodic images. Each functional takes the same structure, which r²SCAN+rVV10 in our DFT code relaxed, mostly from a learned potential's proposal. Each element's binding energies are tied to one measured line, so the functionals' agreement on their size shows little, and it's their changes between members that test them. The runs have a frozen core, and on our test molecules r²SCAN's 2p shifts of Al, Si, P and S were on average 6 to 7% larger than all-electron PySCF's, by up to 0.6 eV, and some metals' were off by as large a share or more. A small shift whose initial- and final-state parts nearly cancel can be off by a larger one. A member with unlike atoms of an element gives the sort that its note names. Unless the quantity names an element, that atom can be of another element from one member to the next, as the one that binds comes first. Outside metals each face has its own zero, its vacuum level, so a change of binding energy between faces includes that of their potentials, and spectra wouldn't show it as it stands. Members can differ in their site and coverage, and their own records have the known errors."], "members": [{"member": "SiH3(NMe2)", "note": "1s of C in SiH3(NMe2), bonded to 3 H and N; its sort is unchecked against measurements", "r²SCAN": 290.99, "HSE06": 290.99, "PBEsol": 290.88}, {"member": "SiH2(NMe2)2", "note": "1s of C in SiH2(NMe2)2, bonded to 3 H and N; its own record has a doubt; its sort is unchecked against measurements", "r²SCAN": 291.14, "HSE06": 291.13, "PBEsol": 291.02}, {"member": "SiH(NMe2)3", "note": "1s of C in SiH(NMe2)3, bonded to 3 H and N; its sort is unchecked against measurements", "r²SCAN": 292.66, "HSE06": 292.66, "PBEsol": 292.49}], "agreement": {"margin": 0.1, "all methods": {"on_each_member's_sign": {"agree": 3, "disagree": 0}, "on_each_pair's_order": {"agree": 3, "disagree": 0}}, "HSE06 against r²SCAN": {"on_each_member's_sign": {"agree": 3, "disagree": 0}, "on_each_pair's_order": {"agree": 3, "disagree": 0}, "mean_difference": -0.00333, "mean_absolute_difference_as_percent_of_the_mean_size": 0.0, "mean_absolute_difference_in_changes_between_members_as_percent_of_their_mean_size": 0.6}, "PBEsol against r²SCAN": {"on_each_member's_sign": {"agree": 3, "disagree": 0}, "on_each_pair's_order": {"agree": 3, "disagree": 0}, "mean_difference": -0.133, "mean_absolute_difference_as_percent_of_the_mean_size": 0.0, "mean_absolute_difference_in_changes_between_members_as_percent_of_their_mean_size": 3.6}}}, {"quantity": "shift from the substrate's own line, of a surface atom that the species has changed, in eV", "methods_and_checks": ["Plane-wave PAW DFT in VASP 6.6.1, as the difference of total energies with and without a core hole, corrected on a surface for the hole's periodic images. Each functional takes the same structure, which r²SCAN+rVV10 in our DFT code relaxed, mostly from a learned potential's proposal. Each element's binding energies are tied to one measured line, so the functionals' agreement on their size shows little, and it's their changes between members that test them. The runs have a frozen core, and on our test molecules r²SCAN's 2p shifts of Al, Si, P and S were on average 6 to 7% larger than all-electron PySCF's, by up to 0.6 eV, and some metals' were off by as large a share or more. A small shift whose initial- and final-state parts nearly cancel can be off by a larger one. A member with unlike atoms of an element gives the sort that its note names. Unless the quantity names an element, that atom can be of another element from one member to the next, as the one that binds comes first. Outside metals each face has its own zero, its vacuum level, so a change of binding energy between faces includes that of their potentials, and spectra wouldn't show it as it stands. Members can differ in their site and coverage, and their own records have the known errors."], "members": [{"member": "SiH3(NMe2)", "note": "2p3/2 of surface Si bonded to 3 Si, and to N of the species; its sort is unchecked against measurements", "r²SCAN": 0.72, "HSE06": 0.74, "PBEsol": 0.67}, {"member": "SiH2(NMe2)2", "note": "2p3/2 of surface Si bonded to 3 Si, and to N of the species; its own record has a doubt; its sort is unchecked against measurements", "r²SCAN": 0.67, "HSE06": 0.69, "PBEsol": 0.59}, {"member": "SiH(NMe2)3", "note": "2p3/2 of surface Si bonded to 3 Si, and to N of the species; its sort is unchecked against measurements", "r²SCAN": 0.87, "HSE06": 0.91, "PBEsol": 0.78}], "agreement": {"margin": 0.1, "all methods": {"on_each_member's_sign": {"agree": 3, "disagree": 0}, "on_each_pair's_order": {"agree": 2, "disagree": 0, "too_close_to_tell": 1}}, "HSE06 against r²SCAN": {"on_each_member's_sign": {"agree": 3, "disagree": 0}, "on_each_pair's_order": {"agree": 2, "disagree": 0, "too_close_to_tell": 1}, "mean_difference": 0.0267, "mean_absolute_difference_as_percent_of_the_mean_size": 3.5, "mean_absolute_difference_in_changes_between_members_as_percent_of_their_mean_size": 10.0}, "PBEsol against r²SCAN": {"on_each_member's_sign": {"agree": 3, "disagree": 0}, "on_each_pair's_order": {"agree": 2, "disagree": 0, "too_close_to_tell": 1}, "mean_difference": -0.0733, "mean_absolute_difference_as_percent_of_the_mean_size": 9.7, "mean_absolute_difference_in_changes_between_members_as_percent_of_their_mean_size": 20.0}}}]}